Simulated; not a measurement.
{"formula": "RhAgSn4", "space_group": "I4/mcm", "property": "orbital make-up of the electronic states", "method": {"name": "r²SCAN, with Löwdin's projections of the states", "program": "our DFT code", "known_error": "In our tests on 61 crystals, our DFT code and VASP agreed within 0.05 eV on a centre and 1 point on a share nine times in ten, but another choice of orbitals often changes a share by 10 to 60% of itself, and typically moves a centre by 0.1 eV, or by 0.3 for an early metal's d and 0.7 for a metal's p."}, "notes": ["Our DFT code projects the states on free atoms' orbitals, made orthogonal by Löwdin's method, and our own script averages over energy, so counts and shares are approximate.", "A shell's centre is the mean energy of the middle 80% of its filled states, over all its element's atoms, and its marks are the means around their 10% and 90% points. Its count includes its share of the bonds, so a formally empty shell has one too.", "Energies are from the Fermi level, and states are counted down to −12 eV, or −17 for Sn 5s and Sn 5p. A shell may have gaps between its marks, so its centre is a mean and needn't be a level. Weight in a distant band can pull a mark far out, and the centre too.", "Densities of states are of both spins, and are converged to about 5%, except beside narrow peaks and in dips. Those at the Fermi level are averaged over about 0.1 eV, so beside a steep edge they take in its tail.", "The rest of the states lies in shells that aren't named, such as most elements' outer s, or in no orbital, as between the atoms. Most metals' empty p shells aren't projected on, so their neighbours' counts and shares take in part of that weight.", "These states are calculated without spin–orbit coupling, which would split Sn 5p.", "The remaining notes are on the crystal's structure and ground state.", "r²SCAN puts grey tin, the reference for Sn, about 0.1 eV per atom too far below white tin, the metal (against the real difference in Mehl et al., arXiv:2010.07168). So a metal's formation energy can be about 0.1 eV too high for each Sn atom, as our fit to measured intermetallics also finds, with a wide scatter. That changes its energy above the hull only where elemental Sn is a competing phase."], "structure": {"cell": {"a": 6.712, "c": 11.57}, "sites": [["Rh", "4a", 0, 0, 0.25], ["Ag", "4c", 0, 0, 0], ["Sn", "16l", 0.1575, 0.6575, 0.1384]], "relaxed_in": "r²SCAN", "starting_structure": "a calculated one, made by putting other elements into a structure from the Materials Project or the Crystallography Open Database and relaxing it with the learned potential PET-OMat"}, "values": {"filled_shells": {"Rh 4d": {"electrons_per_atom": 8.5, "centre_eV": -2.87, "lower_mark_eV": -5.0, "upper_mark_eV": -1.4}, "Ag 4d": {"electrons_per_atom": 9.8, "centre_eV": -5.4, "lower_mark_eV": -6.3, "upper_mark_eV": -4.0}, "Sn 5s": {"electrons_per_atom": 1.5, "centre_eV": -7.32, "lower_mark_eV": -10.5, "upper_mark_eV": -2.2}, "Sn 5p": {"electrons_per_atom": 2.5, "centre_eV": -3.72, "lower_mark_eV": -8.5, "upper_mark_eV": -0.9}}, "states_at_the_fermi_level_per_eV_per_atom": 0.31, "mean_states_per_eV_per_atom_in_ranges_from_the_fermi_level": {"−1.5 to 0 eV": 0.41, "−0.3 to 0 eV": 0.3, "0 to 0.3 eV": 0.34, "0 to 1.5 eV": 0.43}, "shares_at_the_fermi_level_percent": {"Sn 5p": 49, "Rh 4d": 23, "Sn 5s": 20, "Ag 4d": 3, "the rest": 6}, "states_at_the_fermi_level_per_eV_per_atom_of_its_element": {"Rh 4d": 0.43, "Ag 4d": 0.053, "Sn 5s": 0.091, "Sn 5p": 0.22}}, "ground_state": {"method": "r²SCAN", "program": "our DFT code", "energy_above_hull_meV_per_atom": 75, "magnetic_order": "none"}, "notes_on_the_results": {"notes": ["Within 1.5 eV of the Fermi level the density of states, per eV and atom and averaged over about 0.1 eV, is highest (0.66) at −1.40 eV. Within 1.5 eV of the Fermi level it is lowest (0.27) at −0.05 eV."]}, "run_times": {"this_property": ["Our DFT code, r²SCAN single point with density of states (12 atoms, 6×6×6 k-mesh, 12×12×12 k-mesh for the density of states): 27 s on 16 vCPUs (AMD EPYC)."]}}